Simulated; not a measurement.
{"title": "Selective deposition: LaCp₃ [tris(cyclopentadienyl)lanthanum] on a layer of the inhibitor aniline on bare W(110)", "layer": {"each_molecule_binds_by": "aniline → C₆H₆N* + ½ H₂", "molecules_in_the_full_cell": 4, "molecules_per_nm2": 2.7, "note": "The layer is taken as given here, whether or not it would form and last at a process's temperature."}, "notation": "A star marks what is bound to the surface, and an inhibitor's group is written as its formula in square brackets.", "series": [{"series": "Selective deposition: LaCp₃ [tris(cyclopentadienyl)lanthanum] on a layer of aniline on each surface", "what_changes": "the surface"}, {"series": "Selective deposition: each precursor on a layer of aniline on bare W(110)", "what_changes": "the precursor"}, {"series": "Selective deposition: LaCp₃ [tris(cyclopentadienyl)lanthanum] on a layer of each inhibitor on bare W(110)", "what_changes": "the inhibitor"}], "method": {"slab": "The slab was cut from the bulk crystal, with 4 atomic layers. The lowest 2 are held at the bulk's places. Its pattern was then repeated in a wider cell. Learned potentials proposed the layer's packing. For this record DFT relaxed all but the 42 held atoms of the slab's 136 (W₈₄C₂₄H₂₄N₄), in a periodic cell of 12.94 by 12.94 Å at 118° (1.48 nm²) that is 30 Å high. Those atoms and that height are the full layer's.", "dft": "Plane-wave PAW DFT, with a cutoff of 510 eV (around which the plane waves fade out), a 2×2 mesh of k-points shifted from Γ by 0.5 and 0.5 of a step, Gaussian smearing of 0.2 eV and a dipole correction. Each gas is one molecule in a box, at the same cutoff. Structures were converged on r²SCAN+rVV10's own forces, to 0.05 eV/Å, or at worst 0.1, unless a doubt says otherwise, by our optimiser, in which a learned potential only chooses the next point. Each energy is then a single point with a search for lower electronic states, magnetic ones included. The values in optB88-vdW and rev-vdW-DF2 are such single points on r²SCAN+rVV10's structures, and not those methods' own minima or saddles.", "search": "The structures were proposed by the potential PET-MAD (PET-MAD-S 1.6, learned from r²SCAN without spin), with D3(BJ) added. For binding, the whole precursor was dropped on the layer from up to 32 starts, and the lowest were briefly annealed with the layer. A reaction's own start counts as bound too, unless the potential's way in to it has a hump that would hinder it. A lower start behind such a hump is noted, or listed as a reaction if it binds by over 1.8 eV. Each search's energies count from the lowest, in DFT, of a few forms of the layer alone, among them any lower one that it had itself made. These reactions were searched, unless a note says otherwise: the sort that is fastest on the clean face and up to two others, at the roomiest places that the layer leaves, and the likeliest of a few sorts of attack on the inhibitor. For each, the precursor was lowered into the layer from up to 32 starts, held with its bonds half made, and annealed. The lowest structures were climbed to saddles, or scanned along those bonds. Where the top was low, the precursor was also drawn back out by stages, to look for a higher point on its way in. DFT then converged the best path's top and its products, but didn't follow the path between them. A saddle has a negative curvature in DFT along the reacting bonds, and may have soft unstable motions besides. Where none was reached, the top is a structure that springs held, without the springs' energy, which can lie above or below the true saddle. Where the way in has a top too, the values are for the one whose free energy at 500 K is estimated to be higher, and each rate takes whichever is higher by its own method and temperature. A second learned potential also annealed some of the best structures, and its structure is used where DFT found that clearly lower. A lower pose or path, or another reaction altogether, may exist.", "states": "All of these are r²SCAN+rVV10's, unless a key names another method. An atom's number is its place in the cell, and a bonded neighbour is any atom within about 1.3 times the sum of the covalent radii, which at a saddle can be a mere contact. Energies count from the surface before the step, with any arriving gas far away. The dipole is the whole cell's, and is positive where its positive end is on top. The room above a site is the mean distance to the inhibitors' nearest heavy atom from points 1.5, 3 and 4.5 Å above it, each counted up to 6 Å. Positions are those of the precursor and the atoms that hold it, with the vacuum along +z.", "rates": "Rates are by transition-state theory, from each named method's energies on r²SCAN+rVV10's structures, with a value for each temperature. The spread is the range of the methods' logarithms. rev-vdW-DF2 and optB88-vdW are close kin, so their agreement shows little. Gases are ideal, with their translation, rigid rotation, symmetry number and spin. Estimated vibrations come from a rule of ours, which turns a gas's rigid motions into soft vibrations and is fitted to calculated ones, so their prefactors are only typical ones. On 919 calculated states, most of them outside that fit, it misses the free energy's thermal part by 12% on average (about 13-fold in a rate at 280 °C), and by far more with bulky ligands, so it's shifted to match a like calculated state where there is one. For a bulky precursor that is bonded or reacting on an insulator's layer, that shift instead comes from fits of ours to how tightly its structure is held, made on about 4,000 calculated states. With each face left out in turn, they miss those states' thermal part by 5% on average (about threefold in a rate at 250 °C). They're less sure in the most crowded states, and at a top that is no saddle. On a conductor's layer the same fits are used, and are less sure, since they were made on insulators. They're corrected there by half of their mean miss on the clean face, for that precursor or else for others. Every site is taken to cover 0.2 nm², to match the calculated one, to ignore its neighbours and to trap each molecule that strikes it while it's empty. Desorption follows from that by detailed balance. “At once” marks a constant over kT/h, about 10¹³ s⁻¹, where this theory fails and no spread is given. A reaction's rate is how fast an unreacted site is converted for good, if that were its only reaction. A product can fall back until its by-product leaves, or until a further step uses it up, which is assumed to take a second. Only the time that a site spends unreacted is counted, so a rate can exceed that step's. An H atom that splits off an arriving molecule on a metal is assumed not to return. The rate includes the wait for a molecule, so it can't exceed the collisions, and methods that all reach that limit may still differ on the barrier. Tunnelling, other conformers and a weakly bound molecule's free gliding are left out, so the spread isn't the whole error. These are single steps on an ideal face, and not rates of growth."}, "known_errors": ["This method's transition states missed our check against measurements: r²SCAN+rVV10 put 18 of 19, mostly of small molecules on silicon and metals, lower against the gas than experiments do, and was off by 0.38 eV on average (76% of their mean size, or 3.7 decades in a rate at 250 °C), and rev-vdW-DF2 by 0.30 eV (59%). A second check judged r²SCAN+rVV10's mean errors by pass marks that we fixed beforehand. Its measurements are mostly of small molecules, and its desorptions mostly of weakly bound ones, near 200 K. The 55 free-energy barriers to desorption from metals were 22% off, mostly too high, which passes, but is no better than guessing one value for all (rev-vdW-DF2 was 30% off, mostly too low, and misses). Without Au and Ag r²SCAN+rVV10's error is 32%, which would miss. The 31 on bare oxides and graphite were 18% off, which passes (rev-vdW-DF2 was 29% off, and misses). The 20 prefactors of desorption were 1.5 decades off, mostly too high, which only just passes, but is no better than guessing one value for all. The 16 free-energy barriers to a first reaction on metals were 26% off, mostly too low, which misses (rev-vdW-DF2 was 26% off, mostly too low, and misses). The 14 free-energy barriers to a layer's decomposition on metals were 51% off, mostly too high, which misses, and is no better than guessing one value for all (rev-vdW-DF2 was 50% off, and misses). The worst was four times too high, in a perfect layer that left its fragments no free site, and 3 more layers gave no value. The 10 chances that a precursor reacts at a collision were 4.2 decades off, too high in 8, which misses, and is no better than guessing one value for all (rev-vdW-DF2 was 4.0 decades off, too high in 8, and misses). About half of those references are our estimates from the dose that saturates a face, whereas the calculation is for its best site. The 12 chances that H₂ or CH₄ reacts at a collision with a metal were 1.6 decades off, too high in 12, which passes (rev-vdW-DF2 was 1.0 decades off, too high in 10, and passes). The 43 full layers' densities were 27% off, which misses. On metals the outcome was right for 42 of 43 molecules that react on heating, and 18 of 27 that leave whole, which misses. Another 5 of its slowest cases hadn't ended. No rate was checked for a precursor of Mo, Ru or Hf, on a native oxide, or for any precursor on a layer.", "The layer is one packing in a small periodic cell, on an ideal slab, and a missing molecule repeats in every cell. A real layer has a range of gaps, and boundaries and dirt, and can spread aside to make room. A co-reactant can also change it, as by hydrolysing a silane's remaining ligands. So these numbers don't say whether a real film grows. No barrier in a layer has been checked against a measurement.", "Forty cases on layers were searched again, from another seed and with twice the effort. In r²SCAN+rVV10, 76 bound states moved by 0.06 eV on average (5% of the binding), and three were lower by 0.2 to 0.9 eV. 126 reactions' tops moved by 0.15 eV (13% of their mean distance from the gas's level): 12 were lower by 0.2 to 1.3 eV, and 14 higher by 0.2 to 1.0. So the fastest rate at 250 °C moved over a hundredfold on 17 of 75 faces. Both searches share their potentials and their rules for sites, and can miss the same path.", "Outside the rates, energies are electronic ones, extrapolated to no smearing, with no zero-point, thermal or entropy terms and no spin–orbit coupling. They hold for this slab and coverage, and the slab's size wasn't varied for this case.", "These are calculated steps on ideal slabs, and no forecast of whether or where a film grows, even where the methods agree. A rule that we built on such steps called 22 of 50 published cases of selective deposition rightly (44%), where always saying “no selectivity” gets 25."], "on_the_full_layer": {"the_layer_alone": {"room_above_the_roomiest_site_Å": 2.6, "work_function_eV": 3.13, "dipole_e_Å": 1.58}, "binding": {"value": {"quantity": "adsorption energy of the whole precursor, which is negative where it binds", "eV": {"r²SCAN+rVV10": -1.23, "optB88-vdW": -1.34, "rev-vdW-DF2": -0.99}, "agreement": "The slab's 3 methods with dispersion agree on the sign, and span 0.35 eV, or 28% of r²SCAN+rVV10's value."}, "held_by": "bonding of its La to an inhibitor's N", "shortest_distances_Å": {"its La to an inhibitor's N": 3.0}, "height_of_its_La_above_the_undisturbed_layer's_highest_heavy_atom_Å": 0.6, "bader_charge_of_the_bound_molecule_e": -0.03}, "reactions": [{"sort": "scission of one of its C–H bonds", "equation": "LaCp₃ → C₁₅H₁₄La* + H*, by C–H scission", "outcome": "DFT converged a saddle.", "doubts": ["Some of these results are doubtful; see the notes after them."], "values": [{"quantity": "energy of the saddle, from the layer and the gas apart", "eV": {"r²SCAN+rVV10": 0.08, "optB88-vdW": 0.25, "rev-vdW-DF2": 0.32}, "agreement": "The slab's 3 methods with dispersion agree on the sign, and span 0.24 eV, about a value near zero."}, {"quantity": "barrier, from the bound precursor to the saddle", "eV": {"r²SCAN+rVV10": 1.32, "optB88-vdW": 1.59, "rev-vdW-DF2": 1.31}, "agreement": "The slab's 3 methods with dispersion span 0.28 eV, or 21% of r²SCAN+rVV10's value."}, {"quantity": "that top less the same reaction's on the clean face, each from its own reactants apart, in its own cell and at its own best site, which needn't be the same one", "eV": {"r²SCAN+rVV10": 3.57, "optB88-vdW": 2.95, "rev-vdW-DF2": 3.28}, "agreement": "The slab's 3 methods with dispersion agree on the sign, and span 0.62 eV, or 17% of r²SCAN+rVV10's value."}, {"quantity": "reaction energy with all the products on the surface, from the layer and the gas apart", "eV": {"r²SCAN+rVV10": -0.73, "optB88-vdW": -0.5, "rev-vdW-DF2": -0.4}, "agreement": "The slab's 3 methods with dispersion agree on the sign, and span 0.33 eV, or 45% of r²SCAN+rVV10's value."}], "states": [{"state": "the reaction's top", "energy_eV": 0.08, "lengths_Å": {"C149–H154": 1.54, "H154–W78": 1.77, "C149–W78": 2.2}, "height_of_its_La_above_the_undisturbed_layer's_highest_heavy_atom_Å": 1.1, "bonded_neighbours_Å": {"W78": "H154 1.77, C149 2.20, 10 W at 2.65 to 3.16", "C149": "C148 1.42, C150 1.48, W78 2.20, W66 2.53", "H154": "W78 1.77"}, "bader_charges_e": {"W78": 0.29, "C149": -0.38, "H154": -0.12}, "work_function_eV": 3.07, "dipole_e_Å": 1.62}, {"state": "the products on the surface", "energy_eV": -0.73, "lengths_Å": {"C149–H154": 2.61, "H154–W78": 1.85, "C149–W78": 2.16}, "height_of_its_La_above_the_undisturbed_layer's_highest_heavy_atom_Å": 1.1, "bonded_neighbours_Å": {"W78": "H154 1.85, C149 2.16, 10 W at 2.69 to 3.16", "C149": "C148 1.41, C150 1.47, W78 2.16, W66 2.45", "H154": "W78 1.85, W74 1.86, W77 2.08"}, "bader_charges_e": {"W78": 0.5, "C149": -0.46, "H154": -0.46}, "work_function_eV": 3.07, "dipole_e_Å": 1.62}], "positions_Å": {"the reaction's top": "W66 -0.62 8.20 12.80; W78 -3.12 7.15 12.59; W82 -0.46 5.51 12.58; La137 -1.80 5.72 18.56; C138 0.91 6.53 18.98; C139 1.01 5.14 18.70; C140 0.45 4.44 19.78; C141 -0.03 5.38 20.72; C142 0.26 6.67 20.22; H143 1.27 7.33 18.36; H144 1.47 4.70 17.83; H145 0.40 3.36 19.89; H146 -0.51 5.15 21.66; H147 0.04 7.61 20.72; C148 -2.39 7.98 15.85; C149 -2.21 7.36 14.59; C150 -0.92 6.64 14.66; C151 -0.37 6.87 15.98; C152 -1.26 7.70 16.67; H153 -3.21 8.63 16.14; H154 -3.48 6.57 14.22; H155 -1.02 5.50 14.42; H156 0.61 6.58 16.32; H157 -1.05 8.22 17.60; C158 -4.01 7.52 18.88; C159 -3.01 7.95 19.79; C160 -2.91 6.99 20.82; C161 -3.81 5.95 20.53; C162 -4.50 6.29 19.34; H163 -4.34 8.04 18.00; H164 -2.45 8.88 19.73; H165 -2.25 7.05 21.67; H166 -3.99 5.08 21.15; H167 -5.30 5.72 18.88"}, "notes_on_the_results": {"doubts": ["Its saddle wasn't followed down to the reactants and the products.", "The search moved inhibitors by up to 1.5 Å across the face, and the energies include that. No barrier to those moves was calculated, so the layer may block more than this shows."]}}, {"sort": "an attack at the inhibitor's own N–H", "equation": "[C₆H₅N]H* + LaCp₃ → [C₆H₅N]La(C₅H₅)₂* + CpH", "outcome": "DFT converged a saddle, which in the learned potential leads from the whole precursor to the products. On the way in between the inhibitors, the potential found no hump that lay above both its own top of the reaction and a level 1.1 eV under the gas.", "values": [{"quantity": "energy of the saddle, from the layer and the gas apart", "eV": {"r²SCAN+rVV10": 0.41, "optB88-vdW": 0.27, "rev-vdW-DF2": 0.56}, "agreement": "The slab's 3 methods with dispersion agree on the sign, and span 0.29 eV, or 71% of r²SCAN+rVV10's value."}, {"quantity": "barrier, from the bound precursor to the saddle", "eV": {"r²SCAN+rVV10": 1.64, "optB88-vdW": 1.6, "rev-vdW-DF2": 1.55}, "agreement": "The slab's 3 methods with dispersion span 0.09 eV, or 5% of r²SCAN+rVV10's value."}, {"quantity": "reaction energy with all the products on the surface, from the layer and the gas apart", "eV": {"r²SCAN+rVV10": -0.17, "optB88-vdW": -0.36, "rev-vdW-DF2": 0.0}, "agreement": "The slab's 3 methods with dispersion span 0.36 eV, or 212% of r²SCAN+rVV10's value."}, {"quantity": "reaction energy with its last product in the gas, from the layer and the gas apart", "eV": {"r²SCAN+rVV10": 0.57, "optB88-vdW": 0.39, "rev-vdW-DF2": 0.6}, "agreement": "The slab's 3 methods with dispersion agree on the sign, and span 0.21 eV, or 37% of r²SCAN+rVV10's value."}], "states": [{"state": "the reaction's top", "energy_eV": 0.41, "lengths_Å": {"H118–C138": 1.25, "La137–N111": 2.8, "N111–H118": 1.62, "La137–C138": 2.93, "La137–C139": 2.93, "La137–C140": 3.03, "La137–C141": 3.11, "La137–C142": 3.07}, "height_of_its_La_above_the_undisturbed_layer's_highest_heavy_atom_Å": 0.3, "bonded_neighbours_Å": {"N111": "C112 1.42, W68 2.03, La137 2.80", "H118": "C138 1.25, La137 2.53", "La137": "H118 2.53, N111 2.80, 15 C at 2.80 to 3.11", "C138": "H143 1.10, H118 1.25, C142 1.47, C139 1.47, La137 2.93"}, "bader_charges_e": {"N111": -1.25, "H118": 0.23, "La137": 1.89, "C138": -0.21}, "work_function_eV": 3.09, "dipole_e_Å": 1.6}, {"state": "the products on the surface", "energy_eV": -0.17, "lengths_Å": {"H118–C138": 1.1, "La137–N111": 2.5, "N111–H118": 3.92, "La137–C138": 4.28, "La137–C139": 4.69, "La137–C140": 4.13, "La137–C141": 3.13, "La137–C142": 3.2}, "height_of_its_La_above_the_undisturbed_layer's_highest_heavy_atom_Å": -0.1, "bonded_neighbours_Å": {"N111": "C112 1.43, W68 1.98, La137 2.50", "H118": "C138 1.10", "La137": "N111 2.50, 13 C at 2.80 to 3.20", "C138": "H143 1.10, H118 1.10, C139 1.49, C142 1.49"}, "bader_charges_e": {"N111": -1.27, "H118": 0.06, "La137": 1.89, "C138": -0.02}, "work_function_eV": 3.2, "dipole_e_Å": 1.51}, {"state": "the surface without what leaves", "energy_eV": 0.57, "lengths_Å": {"La137–N111": 2.44}, "height_of_its_La_above_the_undisturbed_layer's_highest_heavy_atom_Å": -0.2, "bonded_neighbours_Å": {"N111": "C112 1.43, W68 1.99, La137 2.44", "La137": "N111 2.44, 12 C at 2.78 to 3.20"}, "bader_charges_e": {"N111": -1.27, "La137": 1.89}, "work_function_eV": 3.37, "dipole_e_Å": 1.37}]}], "not_searched": ["The clean face's reaction LaCp₃ → La(C₅H₅)₂* + C₅H₅* wasn't searched here."], "rates": {"celsius": [150, 250, 350], "gas_pressure_Pa": 10, "log10_collisions_with_a_site_per_second": [4.1, 4.1, 4.1], "the_whole_molecule": {"vibrations": "estimated", "entropy_of_adsorption_J_per_mol_K_at_250_C_and_1_bar": -223, "desorption": {"log10_prefactor_per_second_at_250_C": 19.5, "arrhenius_activation_energy_eV_at_250_C": {"r²SCAN+rVV10": 1.21, "rev-vdW-DF2": 0.96, "optB88-vdW": 1.31}, "log10_rate_constant_per_second": {"r²SCAN+rVV10": [5.1, 7.9, 9.8], "rev-vdW-DF2": [8.1, 10.3, 11.8], "optB88-vdW": [3.9, 6.9, 8.9], "spread": [4.2, 3.4, 2.9]}}, "log10_share_of_sites_taken_if_it_did_not_react": {"r²SCAN+rVV10": [-1.0, -3.8, -5.7], "rev-vdW-DF2": [-3.9, -6.2, -7.7], "optB88-vdW": [-0.2, -2.8, -4.9], "spread": [3.7, 3.4, 2.8]}}, "reactions": [{"equation": "LaCp₃ → C₁₅H₁₄La* + H*, by C–H scission", "note": "By r²SCAN+rVV10 at 150 °C its H could return within a second, so its rate holds only if that H is carried off.", "vibrations": "estimated", "over_its_transition_state_from_the_bound_molecule": {"log10_prefactor_per_second_at_250_C": 12.9, "arrhenius_activation_energy_eV_at_250_C": {"r²SCAN+rVV10": 1.18, "rev-vdW-DF2": 1.17, "optB88-vdW": 1.45}, "log10_rate_constant_per_second": {"r²SCAN+rVV10": [-1.2, 1.5, 3.3], "rev-vdW-DF2": [-1.1, 1.6, 3.4], "optB88-vdW": [-4.4, -1.1, 1.1], "spread": [3.3, 2.7, 2.3]}}, "log10_reverse_rate_constant_per_second": {"r²SCAN+rVV10": [3.3, 5.1, 6.3], "rev-vdW-DF2": [4.4, 6.0, 7.1], "optB88-vdW": [4.0, 5.7, 6.8], "spread": [1.1, 0.9, 0.8]}, "log10_chance_that_a_colliding_molecule_reacts_before_it_leaves": {"r²SCAN+rVV10": [-6.3, -6.4, -6.4], "rev-vdW-DF2": [-9.2, -8.7, -8.4], "optB88-vdW": [-8.3, -8.0, -7.8], "spread": [2.9, 2.3, 2.0]}, "log10_rate_per_site_per_second_if_it_were_the_only_reaction": {"r²SCAN+rVV10": [-2.2, -2.3, -2.4], "rev-vdW-DF2": [-5.0, -4.6, -4.3], "optB88-vdW": [-4.6, -3.9, -3.7], "spread": [2.8, 2.3, 1.9]}}, {"equation": "[C₆H₅N]H* + LaCp₃ → [C₆H₅N]La(C₅H₅)₂* + CpH, where the inhibitor's group is in square brackets", "vibrations": "estimated", "over_its_transition_state_from_the_bound_molecule": {"log10_prefactor_per_second_at_250_C": 12.7, "log10_rate_constant_per_second": {"r²SCAN+rVV10": [-5.6, -2.1, 0.3], "rev-vdW-DF2": [-4.5, -1.2, 1.0], "optB88-vdW": [-5.1, -1.7, 0.6], "spread": [1.1, 0.9, 0.7]}}, "log10_rate_per_site_per_second_if_it_were_the_only_reaction": {"r²SCAN+rVV10": [-6.6, -5.9, -5.4], "rev-vdW-DF2": [-8.4, -7.4, -6.7], "optB88-vdW": [-5.3, -4.5, -4.3], "spread": [3.1, 2.9, 2.4]}}]}}, "on_the_layer_with_one_molecule_missing": {"the_layer_alone": {"room_above_the_roomiest_site_Å": 4.0, "work_function_eV": 3.25, "dipole_e_Å": 1.47}, "binding": {"value": {"quantity": "adsorption energy of the whole precursor, which is negative where it binds", "eV": {"r²SCAN+rVV10": -1.95, "optB88-vdW": -1.59, "rev-vdW-DF2": -1.67}, "agreement": "The slab's 3 methods with dispersion agree on the sign, and span 0.36 eV, or 18% of r²SCAN+rVV10's value."}, "held_by": "bonding of its C to the face's W", "shortest_distances_Å": {"its C to the face's W": 2.15}, "height_of_its_La_above_the_undisturbed_layer's_highest_heavy_atom_Å": 2.1, "bader_charge_of_the_bound_molecule_e": -1.2}, "reactions": [{"sort": "scission of one of its C–H bonds", "equation": "LaCp₃ → C₁₅H₁₄La* + H*, by C–H scission", "outcome": "DFT converged a saddle, which in the learned potential leads from the whole precursor to the products. On the way in between the inhibitors, the potential found no hump that lay above both its own top of the reaction and a level 1.1 eV under the gas.", "values": [{"quantity": "energy of the saddle, from the layer and the gas apart", "eV": {"r²SCAN+rVV10": -1.45, "optB88-vdW": -1.24, "rev-vdW-DF2": -1.2}, "agreement": "The slab's 3 methods with dispersion agree on the sign, and span 0.25 eV, or 17% of r²SCAN+rVV10's value."}, {"quantity": "barrier, from the bound precursor to the saddle", "eV": {"r²SCAN+rVV10": 0.5, "optB88-vdW": 0.36, "rev-vdW-DF2": 0.46}, "agreement": "The slab's 3 methods with dispersion span 0.14 eV, or 28% of r²SCAN+rVV10's value."}, {"quantity": "that top less the same reaction's on the clean face, each from its own reactants apart, in its own cell and at its own best site, which needn't be the same one", "eV": {"r²SCAN+rVV10": 2.04, "optB88-vdW": 1.47, "rev-vdW-DF2": 1.75}, "agreement": "The slab's 3 methods with dispersion agree on the sign, and span 0.57 eV, or 28% of r²SCAN+rVV10's value."}, {"quantity": "reaction energy with all the products on the surface, from the layer and the gas apart", "eV": {"r²SCAN+rVV10": -2.47, "optB88-vdW": -2.23, "rev-vdW-DF2": -2.15}, "agreement": "The slab's 3 methods with dispersion agree on the sign, and span 0.32 eV, or 13% of r²SCAN+rVV10's value."}], "states": [{"state": "the reaction's top", "energy_eV": -1.45, "lengths_Å": {"C126–H131": 1.48, "H131–W77": 1.85, "C126–W77": 2.22}, "height_of_its_La_above_the_undisturbed_layer's_highest_heavy_atom_Å": 2.0, "bonded_neighbours_Å": {"W77": "H131 1.85, C126 2.22, 10 W at 2.66 to 3.20", "C126": "C127 1.48, C125 1.49, W77 2.22, W78 2.45, W82 2.46, La124 2.89", "H131": "W77 1.85, La124 2.65"}, "bader_charges_e": {"W77": 0.26, "C126": -0.52, "H131": -0.21}, "work_function_eV": 3.32, "dipole_e_Å": 1.42}, {"state": "the products on the surface", "energy_eV": -2.47, "lengths_Å": {"C126–H131": 2.71, "H131–W77": 1.88, "C126–W77": 2.17}, "height_of_its_La_above_the_undisturbed_layer's_highest_heavy_atom_Å": 1.9, "bonded_neighbours_Å": {"W77": "H131 1.88, C126 2.17, 10 W at 2.66 to 3.24", "C126": "C127 1.47, C125 1.49, W77 2.17, W82 2.46, W78 2.46, La124 2.82", "H131": "W77 1.88, W73 1.91"}, "bader_charges_e": {"W77": 0.49, "C126": -0.63, "H131": -0.47}, "work_function_eV": 3.38, "dipole_e_Å": 1.36}], "positions_Å": {"the reaction's top": "W77 9.96 4.34 12.70; W78 9.90 7.15 12.68; W82 12.48 5.54 12.69; La124 9.92 5.05 17.12; C125 10.18 6.83 15.01; C126 10.70 5.58 14.38; C127 12.02 5.38 15.04; C128 12.21 6.43 16.01; C129 11.14 7.31 15.96; H130 9.14 7.12 15.01; H131 9.76 4.44 14.54; H132 12.40 4.38 15.18; H133 13.08 6.54 16.64; H134 11.02 8.20 16.56; C135 9.58 2.31 17.64; C136 10.68 2.40 16.74; C137 11.77 2.95 17.45; C138 11.35 3.21 18.78; C139 10.00 2.79 18.89; H140 8.60 1.92 17.40; H141 10.66 2.18 15.68; H142 12.77 3.12 17.07; H143 11.96 3.60 19.57; H144 9.40 2.84 19.78; C145 9.48 7.13 18.96; C146 8.44 7.32 18.03; C147 7.54 6.23 18.16; C148 8.03 5.38 19.18; C149 9.23 5.94 19.67; H150 10.31 7.80 19.13; H151 8.33 8.16 17.36; H152 6.62 6.10 17.61; H153 7.55 4.48 19.52; H154 9.84 5.53 20.47"}}], "not_searched": ["No further reaction was searched, since in the learned potential the precursor reacts freely with the face itself."], "rates": {"celsius": [150, 250, 350], "gas_pressure_Pa": 10, "log10_collisions_with_a_site_per_second": [4.1, 4.1, 4.1], "the_whole_molecule": {"vibrations": "estimated", "entropy_of_adsorption_J_per_mol_K_at_250_C_and_1_bar": -239, "desorption": {"log10_prefactor_per_second_at_250_C": 20.4, "arrhenius_activation_energy_eV_at_250_C": {"r²SCAN+rVV10": 1.92, "rev-vdW-DF2": 1.63, "optB88-vdW": 1.56}, "log10_rate_constant_per_second": {"r²SCAN+rVV10": [-2.5, 1.9, 4.8], "rev-vdW-DF2": [0.9, 4.6, 7.2], "optB88-vdW": [1.8, 5.3, 7.7], "spread": [4.3, 3.4, 2.9]}}, "log10_share_of_sites_taken_if_it_did_not_react": {"r²SCAN+rVV10": [0.0, 0.0, -0.8], "rev-vdW-DF2": [0.0, -0.7, -3.1], "optB88-vdW": [0.0, -1.3, -3.7], "spread": [0.0, 1.3, 2.9]}}, "reactions": [{"equation": "LaCp₃ → C₁₅H₁₄La* + H*, by C–H scission", "vibrations": "estimated", "over_its_transition_state_from_the_bound_molecule": {"log10_prefactor_per_second_at_250_C": 13.3, "arrhenius_activation_energy_eV_at_250_C": {"r²SCAN+rVV10": 0.38, "rev-vdW-DF2": 0.34, "optB88-vdW": 0.23}, "log10_rate_constant_per_second": {"r²SCAN+rVV10": [8.9, 9.7, 10.3], "rev-vdW-DF2": [9.3, 10.1, 10.6], "optB88-vdW": [10.6, 11.1, 11.5], "spread": [1.7, 1.4, 1.2]}}, "log10_reverse_rate_constant_per_second": {"r²SCAN+rVV10": [0.9, 3.1, 4.7], "rev-vdW-DF2": [1.8, 3.9, 5.3], "optB88-vdW": [1.3, 3.5, 5.0], "spread": [0.9, 0.8, 0.6]}, "log10_chance_that_a_colliding_molecule_reacts_before_it_leaves": {"r²SCAN+rVV10": [0.0, 0.0, 0.0], "rev-vdW-DF2": [0.0, 0.0, 0.0], "optB88-vdW": [0.0, 0.0, 0.0], "spread": [0.0, 0.0, 0.0]}, "log10_rate_per_site_per_second": {"r²SCAN+rVV10": [4.1, 4.1, 4.1], "rev-vdW-DF2": [4.1, 4.1, 4.1], "optB88-vdW": [4.1, 4.1, 4.1], "spread": [0.0, 0.0, 0.0]}}]}}, "run_times": ["annealing of the layer with the learned potential PET-MAD and D3(BJ), 2 runs (123 to 136 atoms): 211 to 296 s each on 16 vCPUs (AMD EPYC, Intel Xeon).", "search for the precursor's poses on the layer with the learned potential PET-MAD and D3(BJ), 2 runs (154 to 167 atoms): 669 to 717 s each on 16 vCPUs (AMD EPYC, Intel Xeon).", "search for the precursor's reaction in the layer with the learned potential PET-MAD and D3(BJ), 3 runs (154 to 167 atoms): 2,685 to 3,144 s each on 16 vCPUs (AMD EPYC, Intel Xeon).", "r²SCAN+rVV10 relaxation of a molecule in the DFT code, with the learned potential PET-MAD choosing the steps (31 atoms): 104 s on 16 vCPUs (Intel Xeon).", "r²SCAN+rVV10 single point of a molecule in the DFT code, with a search for lower electronic states (31 atoms): 100 s on 16 vCPUs (Intel Xeon).", "r²SCAN+rVV10 relaxation, with the learned potential PET-MAD choosing the steps, 15 runs (123 to 167 atoms): 40 to 1,127 s each on 16 vCPUs (AMD EPYC, Intel Xeon).", "anneals by molecular dynamics, and relaxations with a learned potential, and not DFT, 7 runs (154 to 167 atoms): 49 to 193 s each on one shared H100.", "r²SCAN+rVV10 single point, with a search for lower electronic states, 11 runs (123 to 167 atoms): 919 to 3,292 s each on 16 vCPUs (AMD EPYC, Intel Xeon).", "r²SCAN+rVV10 search for a saddle in the DFT code, with the learned potential PET-MAD choosing the steps, 5 runs (154 to 167 atoms): 488 to 1,636 s each on 16 vCPUs (AMD EPYC, Intel Xeon).", "r²SCAN+rVV10 relaxation of a molecule in the DFT code, with the learned potential PET-MAD choosing the steps (11 atoms): 56 s on 8 vCPUs (Intel Xeon).", "r²SCAN+rVV10 single point of a molecule in the DFT code, with a search for lower electronic states (11 atoms): 103 s on 8 vCPUs (Intel Xeon).", "rev-vdW-DF2 single point, with a search for lower electronic states, 11 runs (123 to 167 atoms): 456 to 2,133 s each on 16 vCPUs (AMD EPYC, Intel Xeon).", "optB88-vdW single point, with a search for lower electronic states, 11 runs (123 to 167 atoms): 494 to 2,042 s each on 16 vCPUs (AMD EPYC, Intel Xeon).", "rev-vdW-DF2 single point of a molecule in the DFT code, with a search for lower electronic states (31 atoms): 33 s on 16 vCPUs (AMD EPYC).", "optB88-vdW single point of a molecule in the DFT code, with a search for lower electronic states (31 atoms): 22 s on 16 vCPUs (AMD EPYC).", "rev-vdW-DF2 single point of a molecule in the DFT code, with a search for lower electronic states (11 atoms): 14 s on 8 vCPUs (AMD EPYC).", "optB88-vdW single point of a molecule in the DFT code, with a search for lower electronic states (11 atoms): 13 s on 8 vCPUs (AMD EPYC)."]}